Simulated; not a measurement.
{"formula": "EuMgCdAs2", "space_group": "P3m1", "property": "plasma frequency and Fermi velocity", "method": {"name": "r²SCAN", "program": "The DFT code and BoltzTraP2 26.3.1", "known_error": "In our tests on 28 metals, its plasma frequencies missed the measured ones by 13% in the median and were mostly too high, most of all in the magnets Fe and FeSn, at 1.7 and 2.6 times the measured."}, "notes": ["BoltzTraP2 interpolated the bands from 1410 irreducible k-points. The sums over the Fermi surface are at 300 K, without spin–orbit coupling. The plasma frequency is Drude's, unscreened. All electrons are taken to have one mean free path λ, which isn't calculated. Correlations that make electrons heavier are left out.", "r²SCAN puts europium's filled 4f states too high, so the real crystal may be a semiconductor, with no Fermi surface.", "These are the figures of the magnetic order that is given, and can change much with that order.", "The remaining notes are on the crystal's structure and ground state.", "r²SCAN can make the volume of a compound of divalent Eu 5% too small.", "r²SCAN can choose the wrong magnetic order in a metal."], "caution": "Some of these results are doubtful; see the notes after them.", "values": {"plasma_frequency_eV": 0.19, "rms_fermi_velocity_1e5_m_per_s": 1.85, "resistivity_times_mean_free_path_1e-16_ohm_m2": null, "lowest_plasma_frequency_eV": 0.12, "highest_plasma_frequency_eV": 0.22, "resistivity_times_mean_free_path_along_best_axis_1e-16_ohm_m2": null, "resistivity_times_mean_free_path_along_worst_axis_1e-16_ohm_m2": null, "spin_polarisation_of_current_percent": 74}, "structure": {"cell": {"a": 4.423, "c": 7.267}, "sites": [["Eu", "1a", 0, 0, 0], ["Mg", "1b", "1/3", "2/3", 0.372], ["Cd", "1c", "2/3", "1/3", 0.6345], ["As", "1b", "1/3", "2/3", 0.7532], ["As", "1c", "2/3", "1/3", 0.2537]], "relaxed_in": "r²SCAN", "starting_structure": "a calculated one from the Open Quantum Materials Database"}, "ground_state": {"method": "r²SCAN", "program": "dft", "energy_above_hull_meV_per_atom": 0, "magnetic_order": "ferromagnetic", "kind_of_order_is_decided_in_this_method": false}, "notes_on_the_results": {"notes": ["The plasma frequency is 0.22 eV in the ab plane and 0.12 along c, with a root mean square of 0.19.", "The resistivity times λ is 2200 × 10⁻¹⁶ Ω m² in the ab plane and 6400 along c, with a harmonic mean of 2800. A product of over 999 isn't given as a value, since it is only rough, and the k-mesh's noise can make it far too low.", "The mean plasma frequency is 0.18 eV for the majority spin and 0.07 eV for the minority spin, which add in squares. In these sums the two spins have 0.01 and 0.00 states per eV and atom. With one relaxation time, the current's spin polarisation is 74%, in favour of the majority spin.", "A plasma frequency under 0.2 eV may be mostly the k-mesh's noise.", "In this method it has few carriers, whose number rests on a slight overlap of the bands, so these figures are only rough.", "The remaining notes are on the crystal's structure and ground state.", "The magnetic order is undecided, since the lowest states are too close to rank with confidence.", "r²SCAN puts europium's filled 4f states too high, which often closes a gap, and then makes its magnetic order unreliable. In that functional the crystal's electrons nearly fill whole bands, so the real one may well be a semiconductor."]}, "run_times": {"this_property": ["r²SCAN single point with band energies, 8 runs (5 atoms, 900 k-points, spin-polarised): from 9 s (bands at 82 k-points) to 30 s (bands at 705 k-points) on 16 vCPUs (AMD EPYC), summing to 2.4 min.", "BoltzTraP2, band interpolation and Boltzmann transport, 4 runs (5 atoms, 9 bands): from 6 s (82 irreducible k-points) to 21 s (1,410 irreducible k-points) on 4 vCPUs (AMD EPYC), summing to 41 s.", "Together these used 42 vCPU-minutes."]}}